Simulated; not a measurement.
{"title": "Sb dissolved in C49 TiSi₂", "series": ["Guests in C49 TiSi₂, between the sites", "Guests in C49 TiSi₂, on the Si site", "Guests in C49 TiSi₂, on the Ti site", "Sb in silicides, between the sites", "Sb in silicides, on a metal's site", "Sb in silicides, on a non-metal's site"], "method": "Plane-wave PAW DFT in our DFT code, in a neutral periodic cell of the ideal crystal, of fixed size, at 0 K, with no zero-point energy or spin–orbit coupling. The learned potential PET-OMat-S 1.0 proposed starting structures, and gives none of the values. r²SCAN relaxed them with quicker settings: a 2×2×2 k-mesh, a smearing of 0.2 eV, coarser grids, larger cores for a host's late metals, and plane waves that fade out around 390 eV. r²SCAN's energies are single points at those structures, on a 5×5×5 mesh (interpolated from a coarser one) with that cutoff at 390 eV and a search for lower electronic and magnetic states, and are extrapolated from a smearing of 0.1 eV to none. PBEsol, RPBE and optB86b-vdW gave single points on the coarse mesh, with spin only where r²SCAN has moments and with those structures stretched to each one's own lattice, and take r²SCAN's correction for the mesh.", "definitions": "A solution energy is that of putting one guest atom in the crystal, and is positive where that costs energy. The guest comes from rhombohedral Sb. A removed host atom goes to a reservoir at either of two limits. Each is where the host meets that pure element (hexagonal close-packed Ti; diamond-cubic Si) or, if that comes first, where the other element's vacancies cost nothing. Each method has its own limits, which are named as in r²SCAN. These are outer bounds, which ignore antisites, the host's other compounds and any that the guest would form. A relaxation volume is by how much the defect would swell the crystal at a fixed shape (which the bulk modulus also assumes), from the cell's pressure. The strain energy is roughly what that swelling would take off the solution energy, and hasn't been taken off. A route's highest saddle includes the making of any vacancy, and so is its activation energy in equilibrium, along its easiest direction. Routes and sites that aren't listed aren't compared, and may be lower.", "known_errors": "These solution energies haven't been checked against measurements. Interstitials' barriers in compounds haven't been checked against measurements. In compounds, activation energies were on average 51% off the measured ones, and 9 of 10 were too high. That misses our mark for the values. In tests, a final mesh 1.6 times as dense moved 9 solution energies by 0.03 eV on average (0.9% of their size, and 0.06 eV at most). Cells of twice the size moved 15 solution energies by 0.05 eV on average (1.4% of their size, and 0.19 eV at most). VASP in our DFT code's place moved 9 solution energies by 0.01 eV on average (0.3% of their size, and 0.03 eV at most).", "host": {"name": "C49 TiSi₂", "structure": "ZrSi₂ type (C49)", "space_group": "Cmcm (63)", "r²SCAN lattice constants, Å": [3.527, 13.514, 3.565], "r²SCAN bulk modulus, GPa": 139, "supercell": "120 sites, at least 13.2 Å from their images", "formation energy, eV per atom": {"r²SCAN": -0.55, "PBEsol": -0.67, "RPBE": -0.52, "optB86b-vdW": -0.57}, "r²SCAN mean Bader charges, e": {"Ti": 1.25, "Si": -0.62}, "r²SCAN chemical potentials, in eV from the pure elements'": {"Ti-rich (where Si vacancies cost nothing)": {"Ti": -0.25, "Si": -0.71}, "Si-rich": {"Ti": -1.66, "Si": 0.0}}}, "sites": {"on the Ti site": {"solution energy, eV": {"against pure Ti": {"r²SCAN": 6.74, "PBEsol": 6.34, "RPBE": 5.94, "optB86b-vdW": 6.16}, "Ti-rich (where Si vacancies cost nothing)": {"r²SCAN": 6.49, "PBEsol": 6.34, "RPBE": 5.75, "optB86b-vdW": 6.16}, "Si-rich": {"r²SCAN": 5.08, "PBEsol": 4.33, "RPBE": 4.38, "optB86b-vdW": 4.46}}, "agreement": "r²SCAN, PBEsol, RPBE and optB86b-vdW put its value against pure Ti from 5.94 to 6.74 eV, a spread of 12% of r²SCAN's value.", "in r²SCAN": {"guest's nearest atoms' distances, Å": {"Si": [2.64, 2.65, 2.66, 2.66, 2.74, 2.75, 2.75, 2.76, 3.13, 3.14]}, "guest's Bader charge, e": 0.27, "guest's Bader volume, Å³": 18.2, "guest's moment, μB": 0.0, "relaxation volume, Å³": 19.7, "those distances in the perfect crystal, Å": {"Si": [2.58, 2.58, 2.58, 2.58, 2.66, 2.66, 2.66, 2.66, 2.81, 2.81], "Ti": [3.31, 3.31]}, "guest's distance from the site, Å": 0.31, "largest move of a host atom, Å": 0.23, "strain energy of the fixed cell, eV": 0.1, "atoms around the guest (x y z from it, Å)": "Si 1.88 -1.85 -0.01; Si -0.02 -1.84 1.90; Si -1.91 -1.85 -0.01; Si -0.02 -1.83 -1.93; Si 1.79 1.03 1.79; Si 1.79 1.02 -1.82; Si -1.82 1.02 1.79; Si -1.82 1.01 -1.81; Si 1.77 2.58 -0.01; Si -1.80 2.57 -0.01"}}, "on the Si site": {"solution energy, eV": {"against pure Si": {"r²SCAN": 1.65, "PBEsol": 1.7, "RPBE": 1.63, "optB86b-vdW": 1.61}, "Ti-rich (where Si vacancies cost nothing)": {"r²SCAN": 0.94, "PBEsol": 0.69, "RPBE": 0.94, "optB86b-vdW": 0.76}, "Si-rich": {"r²SCAN": 1.65, "PBEsol": 1.7, "RPBE": 1.63, "optB86b-vdW": 1.61}}, "agreement": "r²SCAN, PBEsol, RPBE and optB86b-vdW put its value against pure Si from 1.61 to 1.70 eV, a spread of 5% of r²SCAN's value.", "in r²SCAN": {"guest's nearest atoms' distances, Å": {"Si": [2.65, 2.65, 2.65, 2.65, 3.18, 3.18, 3.2, 3.2], "Ti": [2.72, 2.72, 2.72, 2.72]}, "guest's Bader charge, e": -0.51, "guest's Bader volume, Å³": 20.4, "guest's moment, μB": 0.0, "relaxation volume, Å³": 11.9, "those distances in the perfect crystal, Å": {"Si": [2.51, 2.51, 2.51, 2.51, 3.13, 3.13, 3.15, 3.15], "Ti": [2.66, 2.66, 2.66, 2.66]}, "guest's distance from the site, Å": 0.0, "largest move of a host atom, Å": 0.14, "strain energy of the fixed cell, eV": 0.04, "atoms around the guest (x y z from it, Å)": "Si 1.86 0.01 -1.88; Si -1.86 0.01 -1.88; Si 1.86 0.01 1.88; Si -1.86 0.01 1.88; Ti 1.80 2.03 0.00; Ti -1.80 2.03 0.00; Ti 0.00 -2.02 1.83; Ti 0.00 -2.02 -1.83; Si -1.77 -2.64 0.00; Si 1.77 -2.64 0.00; Si 0.00 2.65 -1.79; Si 0.00 2.65 1.79", "each Wyckoff site's energy over the lowest, with the quicker settings, eV": [["4c", 0.33], ["4c", 0.0]]}}, "added, as an interstitial": {"solution energy, eV": {"r²SCAN": 6.31, "PBEsol": 6.15, "RPBE": 5.94, "optB86b-vdW": 6.05}, "agreement": "r²SCAN, PBEsol, RPBE and optB86b-vdW put it from 5.94 to 6.31 eV, a spread of 6% of r²SCAN's value.", "in r²SCAN": {"form": "The guest is on a site of Si, 0.09 Å from its centre. An atom of Si (3.9 Å from the guest) lies off the sites, 2.23 Å from an atom of Si.", "guest's nearest atoms' distances, Å": {"Si": [2.6, 2.76, 3.17, 3.24, 3.24, 3.27, 3.38], "Ti": [2.67, 2.67, 2.71, 2.71, 2.83, 2.83]}, "guest's moment, μB": 0.0, "relaxation volume, Å³": 30.8, "atoms around the guest (x y z from it, Å)": "Si 0.00 -1.73 -1.94; Ti 1.80 0.77 1.81; Ti -1.80 0.77 1.81; Ti -1.80 0.69 -1.90; Ti 1.80 0.69 -1.90; Si 0.00 -2.16 1.71; Ti -1.78 -2.20 -0.09; Ti 1.78 -2.20 -0.09; Si 0.00 2.81 1.47; Si -1.81 2.68 -0.12; Si 1.82 2.68 -0.12; Si 0.00 2.67 -1.89; Si 0.00 -0.43 3.35", "strain energy of the fixed cell, eV": 0.24}}}, "compared": {"Ti-rich (where Si vacancies cost nothing)": {"lowest of these sites": {"r²SCAN": "Si site", "PBEsol": "Si site", "RPBE": "Si site", "optB86b-vdW": "Si site"}, "each route's highest saddle over the guest on its lowest site, or in a pair with a vacancy where that lies lower, eV": {"as an interstitial": {"r²SCAN": 8.51, "PBEsol": 8.54, "RPBE": 7.93, "optB86b-vdW": 8.38}, "by Si vacancies": {"r²SCAN": 1.27, "PBEsol": 1.1, "RPBE": 1.1, "optB86b-vdW": 1.07}}, "such a pair's depth under the lowest site, with its vacancy paid for and with no clusters, eV": {"on Si sites": {"r²SCAN": 0.77, "PBEsol": 0.66, "RPBE": 0.71, "optB86b-vdW": 0.74}}, "lowest of these routes": {"r²SCAN": "by Si vacancies", "PBEsol": "by Si vacancies", "RPBE": "by Si vacancies", "optB86b-vdW": "by Si vacancies"}}, "Si-rich": {"lowest of these sites": {"r²SCAN": "Si site", "PBEsol": "Si site", "RPBE": "Si site", "optB86b-vdW": "Si site"}, "each route's highest saddle over the guest on its lowest site, or in a pair with a vacancy where that lies lower, eV": {"as an interstitial": {"r²SCAN": 7.1, "PBEsol": 6.87, "RPBE": 6.55, "optB86b-vdW": 6.79}, "by Si vacancies": {"r²SCAN": 1.27, "PBEsol": 1.44, "RPBE": 1.1, "optB86b-vdW": 1.18}}, "such a pair's depth under the lowest site, with its vacancy paid for and with no clusters, eV": {"on Si sites": {"r²SCAN": 0.06, "PBEsol": -0.34, "RPBE": 0.02, "optB86b-vdW": -0.11}}, "lowest of these routes": {"r²SCAN": "by Si vacancies", "PBEsol": "by Si vacancies", "RPBE": "by Si vacancies", "optB86b-vdW": "by Si vacancies"}}}, "run_times": ["r²SCAN relaxation of the perfect supercell, in our DFT code (120 atoms): 64 s on 16 vCPUs (AMD EPYC).", "r²SCAN single points at the full cutoff, on the fine mesh with a search for lower electronic states, and on the coarse mesh, in our DFT code, 8 runs (120 to 121 atoms): 25 to 37 s each on one H100.", "single points in PBEsol, RPBE, optB86b-vdW, in our DFT code, 4 runs (120 to 121 atoms): 11 to 25 s each on one H100.", "relaxations of a reference crystal or molecule in each functional, in our DFT code, 8 runs (2 to 8 atoms): 5 to 69 s each on 8 vCPUs (AMD EPYC).", "a search for single sites' forms with the learned potential PET-OMat-S 1.0, which only proposes structures, 2 runs (120 atoms): 101 to 163 s each on 4 vCPUs (AMD EPYC).", "r²SCAN relaxations of one site, in our DFT code, 2 runs (120 atoms): 61 to 120 s each on 8 vCPUs (AMD EPYC 9755).", "a search for forms and paths with the learned potential PET-OMat-S 1.0, which only proposes structures, 2 runs (121 atoms): 1,996 to 2,276 s each on 8 vCPUs (AMD EPYC).", "a stretch of the search for the lowest path, which is many r²SCAN relaxations and elastic bands, in our DFT code, 2 runs (121 atoms): 542 to 651 s each on one H100."]}